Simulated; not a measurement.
{"formula": "LaYBiAs", "space_group": "R3m", "property": "orbital make-up of the electronic states", "method": {"name": "r²SCAN+rVV10, with Löwdin's projections of the states", "program": "our DFT code", "known_error": "In our tests on 61 crystals, our DFT code and VASP agreed within 0.05 eV on a centre and 1 point on a share nine times in ten, but another choice of orbitals often changes a share by 10 to 60% of itself, and typically moves a centre by 0.1 eV, or by 0.3 for an early metal's d and 0.7 for a metal's p."}, "notes": ["Our DFT code projects the states on free atoms' orbitals, made orthogonal by Löwdin's method, and our own script averages over energy, so counts and shares are approximate.", "A shell's centre is the mean energy of the middle 80% of its filled states, over all its element's atoms, and its marks are the means around their 10% and 90% points. Its count includes its share of the bonds, so a formally empty shell has one too.", "Energies are from the Fermi level, and states are counted down to −12 eV, or −17 for La 5d, Y 4d, Bi 6s, Bi 6p, As 4s and As 4p. A shell may have gaps between its marks, so its centre is a mean and needn't be a level. Weight in a distant band can pull a mark far out, and the centre too.", "Densities of states are of both spins, and are converged to about 5%, except beside narrow peaks and in dips. Those at the Fermi level are averaged over about 0.1 eV, so beside a steep edge they take in its tail.", "The rest of the states lies in shells that aren't named, such as most elements' outer s, or in no orbital, as between the atoms. Most metals' empty p shells aren't projected on, so their neighbours' counts and shares take in part of that weight.", "The d shells of La and Y are wide enough to take in part of the neighbours' states, so their weight in the filled states and at the Fermi level can be too high.", "The f shell of La is empty in the free atom, so its count is mixed in from other states, and its weight in the filled states and at the Fermi level depends much on the projection.", "These states are calculated without spin–orbit coupling, which would split Bi 6p."], "structure": {"cell": {"a": 4.383, "c": 21.698}, "sites": [["La", "3a", 0, 0, 0], ["Y", "3a", 0, 0, 0.4865], ["Bi", "3a", 0, 0, 0.2385], ["As", "3a", 0, 0, 0.7469]], "relaxed_in": "r²SCAN+rVV10", "starting_structure": "a calculated one from the Alexandria database"}, "values": {"filled_shells": {"La 5d": {"electrons_per_atom": 2.0, "centre_eV": null, "lower_mark_eV": null, "upper_mark_eV": -0.9}, "La 4f": {"electrons_per_atom": 0.2, "centre_eV": -1.44, "lower_mark_eV": -4.3, "upper_mark_eV": -0.5}, "Y 4d": {"electrons_per_atom": 1.9, "centre_eV": null, "lower_mark_eV": null, "upper_mark_eV": -0.9}, "Bi 6s": {"electrons_per_atom": 1.6, "centre_eV": -10.32, "lower_mark_eV": -10.7, "upper_mark_eV": -9.9}, "Bi 6p": {"electrons_per_atom": 3.8, "centre_eV": -1.75, "lower_mark_eV": -3.2, "upper_mark_eV": -0.8}, "As 4s": {"electrons_per_atom": 1.5, "centre_eV": -10.27, "lower_mark_eV": -10.6, "upper_mark_eV": -10.0}, "As 4p": {"electrons_per_atom": 3.9, "centre_eV": -2.32, "lower_mark_eV": -3.4, "upper_mark_eV": -1.3}}, "states_at_the_fermi_level_per_eV_per_atom": 0.11, "mean_states_per_eV_per_atom_in_ranges_from_the_fermi_level": {"−1.5 to 0 eV": 0.55, "−0.3 to 0 eV": 0.11, "0 to 0.3 eV": 0.12, "0 to 1.5 eV": 0.32}, "shares_at_the_fermi_level_percent": {"La 5d": 28, "Bi 6p": 26, "Y 4d": 25, "As 4p": 12, "La 4f": 6, "the rest": 2}, "states_at_the_fermi_level_per_eV_per_atom_of_its_element": {"La 5d": 0.13, "La 4f": 0.028, "Y 4d": 0.11, "Bi 6s": 0.0, "Bi 6p": 0.12, "As 4s": 0.0, "As 4p": 0.054}}, "ground_state": {"method": "r²SCAN+rVV10", "program": "our DFT code", "energy_above_hull_meV_per_atom": 75, "magnetic_order": "none"}, "notes_on_the_results": {"notes": ["Part of La 5d lies far down, among the s bands, which pull its lower mark down to −8.1 eV, and can pull its centre too, which comes out at −2.42 eV, so neither is given as a value.", "Part of Y 4d lies far down, among the s bands, which pull its lower mark down to −8.0 eV, and can pull its centre too, which comes out at −2.31 eV, so neither is given as a value.", "Within 1.5 eV of the Fermi level the density of states, per eV and atom and averaged over about 0.1 eV, is highest (1.13) at the lower end of that range. Within 1.5 eV of the Fermi level it is lowest (0.11) at −0.05 eV.", "The remaining notes are on the crystal's structure and ground state.", "Spin–orbit coupling takes the ground state's density of states at the Fermi level from 0.11 to 0.15 per eV per atom."]}, "run_times": {"this_property": ["Our DFT code, r²SCAN+rVV10 single point with density of states (4 atoms, 10×10×10 k-mesh, 18×18×18 k-mesh for the density of states): 29 s on 16 vCPUs (AMD EPYC)."]}}